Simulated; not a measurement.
{"formula": "C10H14AgNO6S", "space_group": "P2_1", "property": "orbital make-up of the electronic states", "method": {"name": "r²SCAN+rVV10, with Löwdin's projections of the states", "program": "our DFT code", "known_error": "In our tests on 61 crystals, our DFT code and VASP agreed within 0.05 eV on a centre and 1 point on a share nine times in ten, but another choice of orbitals often changes a share by 10 to 60% of itself, and typically moves a centre by 0.1 eV, or by 0.3 for an early metal's d and 0.7 for a metal's p."}, "notes": ["Our DFT code projects the states on free atoms' orbitals, made orthogonal by Löwdin's method, and our own script averages over energy, so counts and shares are approximate.", "A shell's centre is the mean energy of the middle 80% of its filled states, over all its element's atoms, and its marks are the means around their 10% and 90% points. Its count includes its share of the bonds, so a formally empty shell has one too.", "What a shell has below the lowest energy that is counted, as in the 2s bands of N, O and F, is left out, so its count can be short.", "Energies are from the valence-band top, and states are counted down to −12 eV. A shell may have gaps between its marks, so its centre is a mean and needn't be a level. Weight in a distant band can pull a mark far out, and the centre too.", "The shares of the highest filled and the lowest empty state are means over any states that are degenerate with them. Those within 0.3 eV can differ, since a flatter band nearby can outweigh that state.", "The rest of the states lies in shells that aren't named, such as most elements' outer s, or in no orbital, as between the atoms. Most metals' empty p shells aren't projected on, so their neighbours' counts and shares take in part of that weight.", "The remaining notes are on the crystal's structure and ground state.", "r²SCAN+rVV10 puts Cu's and Ag's filled d levels too high, so such a compound's gap is typically 0.6 to 1.1 eV too narrow, and can close."], "caution": "The crystal's structure or ground state is in some doubt; see the notes after the results.", "values": {"filled_shells": {"Ag 4d": {"electrons_per_atom": 9.9, "centre_eV": -2.34, "lower_mark_eV": -3.8, "upper_mark_eV": -1.3}, "C 2p": {"electrons_per_atom": 2.8, "centre_eV": -5.36, "lower_mark_eV": -9.8, "upper_mark_eV": -1.6}, "O 2p": {"electrons_per_atom": 4.9, "centre_eV": -4.73, "lower_mark_eV": -8.7, "upper_mark_eV": -2.3}, "N 2p": {"electrons_per_atom": 4.1, "centre_eV": -5.95, "lower_mark_eV": -9.5, "upper_mark_eV": -0.9}, "H 1s": {"electrons_per_atom": 0.5, "centre_eV": -7.2, "lower_mark_eV": -9.9, "upper_mark_eV": -4.2}, "S 3p": {"electrons_per_atom": 1.3, "centre_eV": -7.48, "lower_mark_eV": -9.3, "upper_mark_eV": -5.1}}, "shares_within_0.3_eV_of_the_valence_band_top_percent": {"C 2p": 46, "N 2p": 24, "Ag 4d": 21, "O 2p": 6, "the rest": 3}, "shares_within_0.3_eV_of_the_conduction_band_bottom_percent": {"C 2p": 86, "O 2p": 3, "N 2p": 1, "S 3p": 1, "Ag 4d": 1, "the rest": 8}, "shares_of_the_highest_filled_state_percent": {"C 2p": 48, "N 2p": 26, "Ag 4d": 18, "O 2p": 5, "the rest": 4}, "shares_of_the_lowest_empty_state_percent": {"C 2p": 88, "O 2p": 2, "N 2p": 1, "S 3p": 1, "Ag 4d": 1, "H 1s": 1, "the rest": 6}}, "structure": {"cell": {"a": 9.161, "b": 8.489, "c": 8.978, "beta": 118.56}, "sites": [["Ag", "2a", 0.2553, -0.0189, 0.2595], ["C", "2a", 0.0606, 0.6267, 0.0716], ["C", "2a", 0.0899, 0.5415, 0.2146], ["C", "2a", 0.1876, 0.6384, 0.0248], ["C", "2a", 0.2392, 0.4573, 0.3059], ["C", "2a", 0.2653, 0.3646, 0.4474], ["C", "2a", 0.3332, 0.5571, 0.1109], ["C", "2a", 0.3626, 0.4592, 0.2503], ["C", "2a", 0.4064, 0.2759, 0.5313], ["C", "2a", 0.4726, 0.7739, 0.5235], ["C", "2a", 0.4958, 0.8615, 0.6628], ["O", "2a", 0.0497, 0.9661, 0.3248], ["O", "2a", 0.2574, 0.6922, 0.6562], ["O", "2a", 0.2356, 0.9775, 0.6736], ["O", "2a", 0.2415, 0.2712, 0.8168], ["O", "2a", 0.4335, 1.0175, 0.1589], ["O", "2a", 0.4357, 0.831, 0.9187], ["N", "2a", 0.0925, 0.1928, 1.0324], ["H", "2a", -0.0036, 0.535, 0.2559], ["H", "2a", 0.0895, 0.284, 0.1035], ["H", "2a", 0.0944, 0.9648, 0.4476], ["H", "2a", 0.0482, 0.3984, 0.7248], ["H", "2a", 0.1628, 0.2159, 0.9749], ["H", "2a", 0.1713, 0.3644, 0.4882], ["H", "2a", 0.1656, 0.7078, 0.9145], ["H", "2a", 0.2467, 0.1689, 0.77], ["H", "2a", 0.4282, 0.9463, 0.0705], ["H", "2a", 0.3659, 0.6967, 0.4635], ["H", "2a", 0.3517, 0.2888, 0.9122], ["H", "2a", 0.4255, 0.2058, 0.6397], ["H", "2a", 0.4257, 0.568, 0.0693], ["H", "2a", 0.5504, 1.0389, 0.2347], ["S", "2a", 0.3445, 0.8376, 0.7323]], "relaxed_in": "r²SCAN+rVV10", "starting_structure": "a measured one from the Crystallography Open Database"}, "ground_state": {"method": "r²SCAN+rVV10", "program": "our DFT code", "energy_above_hull_meV_per_atom": 179, "magnetic_order": "none"}, "notes_on_the_results": {"notes": ["The remaining notes are on the crystal's structure and ground state.", "The crystal's relaxation moved far from the starting structure.", "Its volume ends 10% smaller and its cell's c ends 6% shorter than in the measured structure from which it began. The calculation leaves out thermal and zero-point expansion."]}, "run_times": {"this_property": ["Our DFT code, r²SCAN+rVV10 single point with density of states (66 atoms, 36 k-points, 7×7×7 k-mesh for the density of states): 4.5 min on 16 vCPUs (Intel Xeon)."]}}